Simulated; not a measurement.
{"material": "VP on SiGe(110)", "family": "metallic compounds on silicon and germanium", "design": {"semiconductor": "SiGe", "face": "(110)", "contact": "VP"}, "name": "VP on SiGe(110)", "semiconductor": "SiGe", "semiconductor_face": "(110)", "contact": "VP", "contact_structure": "relaxed from COD 1539250", "contact_space_group": "P6_3/mmc", "spin": "none, so any magnetic order is left out", "terminating_element": null, "segregated_element": null, "method": "Periodic cells of alternating semiconductor and contact, each with two interfaces and its own orientation of the contact, which takes the strain. The learned potential PET-MAD chose each cell's endings and arrangement. Our DFT code then relaxed all but the semiconductor's middle in r²SCAN (PAW, 480 eV). A barrier joins r²SCAN's Fermi level to the bulk's HSE06 band edges through the electrostatic potential in that middle, with spin–orbit coupling in the valence edge. It and the interface energy are means of the cell's two interfaces. The interface energy is against the bulk semiconductor and the strained contact, whose strain energy is the learned potential's, at the chemical potentials given, which are in the middle of any range that is left free, and against the pure element for any added atoms. That with no reservoir has each cell at the potentials that favour it least, of those that the two crystals allow. A relaxation has settled once its forces are under 0.12 eV/Å and the next step promises under 0.03 eV, or once they are under 0.35 eV/Å and two steps have gained under 0.03 eV.", "check_against_measurements": {"summary": "This method failed its comparison with measurements on such contacts. Against published barriers of 12 compound contacts on Si and Ge, half of them sputtered nitrides and most with one reading, it was 0.30 eV off (root mean square). The difference between two contacts was 0.36 eV off, which is worse than the 0.26 eV of predicting none, and had the right sign in only 7 of 18 pairs that differ by 0.2 eV or more. Three of the nitrides, including the worst miss, had an amorphous layer at the interface, which the calculation lacks, but it fails without them too. SiGe and interface energies are unchecked. So these values are this method's, and aren't known to be a real contact's.", "properties": {}}, "notes": ["every interface is clean and at 0 K; the search lets the outer 3 to 4 Å of each crystal mix, which for a reactive metal can take up most or all of the contact, as that may be only 11 Å thick", "the search is short and can miss the lowest arrangement, and the barriers have no image lowering or band bending", "the k-mesh is shifted to leave out the zone's centre, so states at a band's very edge aren't sampled; a negative barrier means that the Fermi level lies in the band, and its size is rough", "VASP supplied the band edges' small steps from the k-mesh to the true extrema, and the spin–orbit shift", "SiGe is an ordered crystal, which stands for the alloy with equal parts"], "electron_barrier_eV": 0.67, "hole_barrier_eV": 0.37, "hse06_band_gap_eV": 1.03, "interface_energy_J_per_m2": 1.72, "interface_energy_with_no_reservoir_J_per_m2": 2.02, "values_are": "means over the cells", "cells_without_a_result": 0, "barrier_standard_error_eV": 0.08, "barrier_standard_error_is": "from the 0.14 eV by which such a contact's cells usually scatter", "chemical_potentials_against_the_elements_eV": {"Si": 0.01, "Ge": 0.01, "V": -0.89, "P": -0.89}, "cells": [{"contact_face": "(0001)", "contact_strains_percent": [1.7, -0.4], "area_angstrom2": 87.0, "formula": "Ge52P58Si52V50", "electron_barrier_eV": 0.62, "hole_barrier_eV": 0.41, "interface_energy_J_per_m2": 1.7, "rough_electron_barriers_at_the_semiconductors_upper_and_lower_faces_from_the_field_in_its_middle_eV": [0.53, 0.72], "k_mesh": [6, 2, 1], "largest_force_eV_per_angstrom": 0.067, "relaxation_settled": true, "thickest_mixed_layer_angstrom": 0.0, "contact_atoms": 108, "contact_atoms_over_3.6_angstrom_from_the_semiconductors": 89, "structure_from_the_learned_potential": {"lattice_angstrom": [[0.0, 5.545, 0.0], [-15.682, 0.0, 0.0], [-1.776, -2.028, 42.962]], "species": ["P", "P", "P", "P", "P", "P", "P", "P", "P", "P", "V", "V", "V", "V", "V", "V", "V", "V", "V", "V", "P", "P", "P", "P", "P", "P", "P", "P", "P", "P", "Si", "Ge", "Ge", "Si", "Si", "Si", "Ge", "Ge", "Ge", "Si", "Si", "Ge", "Ge", "Ge", "Si", "Si", "Si", "Ge", "Ge", "Si", "Si", "Si", "Ge", "Ge", "Si", "Si", "Si", "Si", "Ge", "Ge", "Ge", "Ge", "Si", "Si", "Si", "Si", "Ge", "Ge", "Ge", "Ge", "Si", "Si", "Si", "Si", "Ge", "Ge", "Ge", "Ge", "Si", "Si", "Si", "Si", "Ge", "Ge", "Ge", "Ge", "Si", "Si", "Si", "Si", "Ge", "Ge", "Ge", "Ge", "Si", "Si", "Si", "Si", "Ge", "Ge", "Ge", "Ge", "Si", "Si", "Si", "Si", "Ge", "Ge", "Ge", "Ge", "Ge", "Ge", "Ge", "Si", "Ge", "Si", "Si", "Si", "Si", "Ge", "Ge", "Si", "Si", "Si", "Ge", "Ge", "Ge", "Ge", "Ge", "Si", "Si", "Ge", "Si", "Si", "P", "P", "P", "P", "P", "P", "P", "P", "V", "V", "V", "V", "V", "V", "V", "V", "V", "V", "P", "P", "P", "P", "P", "P", "P", "P", "P", "P", "V", "V", "V", "V", "V", "V", "V", "V", "V", "V", "P", "P", "P", "P", "P", "P", "P", "P", "P", "P", "V", "V", "V", "V", "V", "V", "V", "V", "V", "V", "P", "P", "P", "P", "P", "P", "P", "P", "P", "P", "V", "V", "V", "V", "V", "V", "V", "V", "V", "V"], "cartesian_positions_angstrom": [[-5.867, 1.132, -16.953], [-7.417, 3.891, -16.937], [-4.319, 3.894, -16.934], [-8.99, 1.111, -16.892], [-2.749, 1.115, -16.888], [-1.19, 3.889, -16.838], [-10.552, 3.885, -16.842], [-13.715, 3.87, -16.786], [-12.127, 1.087, -16.79], [-15.302, 1.089, -16.788], [-7.383, 0.185, -15.408], [-4.355, 0.188, -15.405], [-5.87, 2.958, -15.405], [-2.816, 2.964, -15.354], [-8.924, 2.963, -15.357], [-12.09, 2.936, -15.255], [-15.338, 2.938, -15.252], [-1.261, 0.178, -15.238], [-10.48, 0.175, -15.244], [-13.715, 0.162, -15.188], [-5.871, 4.833, -13.911], [-4.315, 1.953, -13.878], [-7.429, 1.95, -13.879], [-2.905, 4.8, -13.847], [-8.836, 4.8, -13.85], [-1.294, 2.03, -13.793], [-10.447, 2.028, -13.798], [-15.361, 4.793, -13.789], [-12.063, 4.793, -13.793], [-13.712, 2.026, -13.773], [-5.873, 2.957, -12.434], [-3.698, 4.108, -11.751], [-8.045, 4.106, -11.753], [-9.982, 2.703, -11.688], [-1.764, 2.705, -11.683], [-13.713, 2.695, -11.623], [-15.571, 4.139, -11.575], [-11.853, 4.139, -11.579], [-5.875, 1.508, -10.152], [-3.932, 5.615, -9.896], [-7.819, 5.612, -9.896], [-1.911, 1.34, -9.751], [-9.836, 1.34, -9.753], [-13.714, 1.354, -9.672], [-15.647, 5.538, -9.684], [-11.782, 5.537, -9.686], [-5.876, 2.734, -8.011], [-3.956, 4.19, -7.923], [-7.795, 4.188, -7.923], [-9.762, 2.79, -7.84], [-1.993, 2.791, -7.84], [-13.718, 2.774, -7.761], [-0.004, 4.127, -7.77], [-11.746, 4.127, -7.77], [-11.737, 0.014, -5.857], [-7.809, -0.012, -5.912], [-3.949, -0.011, -5.911], [-0.021, 0.014, -5.857], [-13.718, 1.361, -5.846], [-9.762, 1.388, -5.884], [-5.878, 1.421, -5.945], [-1.992, 1.389, -5.885], [-9.802, 2.772, -3.921], [-5.881, 2.772, -3.921], [-1.96, 2.772, -3.921], [-13.722, 2.772, -3.921], [-11.762, 4.158, -3.921], [-7.841, 4.158, -3.921], [-3.921, 4.158, -3.921], [0.0, 4.158, -3.921], [-7.841, 0.0, -1.96], [-3.921, 0.0, -1.96], [0.0, 0.0, -1.96], [-11.762, 0.0, -1.96], [-9.802, 1.386, -1.96], [-5.881, 1.386, -1.96], [-1.96, 1.386, -1.96], [-13.722, 1.386, -1.96], [-5.881, 2.772, 0.0], [-1.96, 2.772, 0.0], [-13.722, 2.772, 0.0], [-9.802, 2.772, 0.0], [-7.841, 4.158, 0.0], [-3.921, 4.158, 0.0], [0.0, 4.158, 0.0], [-11.762, 4.158, 0.0], [-3.921, 0.0, 1.96], [0.0, 0.0, 1.96], [-11.762, 0.0, 1.96], [-7.841, 0.0, 1.96], [-5.881, 1.386, 1.96], [-1.96, 1.386, 1.96], [-13.722, 1.386, 1.96], [-9.802, 1.386, 1.96], [-1.96, 2.772, 3.921], [-13.722, 2.772, 3.921], [-9.802, 2.772, 3.921], [-5.881, 2.772, 3.921], [-3.921, 4.158, 3.921], [0.0, 4.158, 3.921], [-11.762, 4.158, 3.921], [-7.841, 4.158, 3.921], [0.004, -0.005, 5.895], [-11.781, -0.006, 5.892], [-7.848, 0.004, 5.871], [-3.912, 0.002, 5.878], [-1.95, 1.391, 5.894], [-13.729, 1.399, 5.911], [-9.818, 1.377, 5.875], [-5.875, 1.376, 5.866], [-7.846, 4.119, 7.796], [-3.914, 4.159, 7.836], [-11.782, 4.161, 7.869], [-5.875, 2.765, 7.814], [-15.681, 4.179, 7.884], [-9.82, 2.765, 7.831], [-1.96, 2.784, 7.861], [-13.733, 2.763, 7.912], [-7.838, 5.492, 9.743], [-5.903, 1.322, 9.726], [-9.772, 1.328, 9.753], [-3.931, 5.562, 9.787], [-11.749, 5.565, 9.83], [-0.036, 5.61, 9.834], [-1.985, 1.434, 9.852], [-13.729, 1.412, 9.932], [-7.811, 4.06, 11.638], [-4.036, 4.101, 11.661], [-11.624, 4.1, 11.711], [-5.917, 2.645, 11.686], [-9.716, 2.654, 11.72], [-0.064, 4.287, 11.818], [-13.734, 2.969, 11.821], [-2.041, 2.838, 11.828], [-6.011, 1.877, 13.794], [-9.438, 1.884, 13.82], [-2.521, 1.972, 13.855], [-15.59, 5.378, 13.907], [-7.711, 4.654, 13.875], [-11.176, 4.746, 13.914], [-4.324, 4.658, 13.895], [-13.788, 2.595, 14.015], [-7.707, 0.999, 15.22], [-4.341, 0.98, 15.249], [-6.035, 3.741, 15.29], [-9.362, 3.732, 15.32], [-14.006, 0.823, 15.442], [-10.796, 0.894, 15.436], [-15.398, 3.651, 15.473], [-1.314, 0.895, 15.473], [-2.938, 3.645, 15.464], [-12.394, 3.699, 15.539], [-6.053, 5.604, 16.804], [-7.669, 2.808, 16.825], [-9.228, 5.567, 16.868], [-2.892, 5.527, 16.907], [-4.499, 2.77, 16.881], [-1.314, 2.74, 16.948], [-10.826, 2.743, 16.937], [-12.406, 5.54, 16.967], [-13.939, 2.691, 17.006], [-15.474, 5.478, 17.006], [-1.365, 0.905, 18.489], [-15.485, 3.664, 18.522], [-4.504, 0.929, 18.403], [-2.93, 3.688, 18.446], [-7.631, 0.952, 18.373], [-6.086, 3.732, 18.368], [-10.792, 0.917, 18.46], [-9.214, 3.711, 18.406], [-13.937, 0.895, 18.529], [-12.368, 3.68, 18.498], [-15.499, 1.839, 20.035], [-13.928, 4.608, 20.034], [-2.94, 1.853, 19.976], [-1.378, 4.615, 20.008], [-6.07, 1.877, 19.929], [-4.507, 4.634, 19.944], [-9.207, 1.865, 19.948], [-7.64, 4.647, 19.929], [-12.357, 1.844, 20.012], [-10.784, 4.623, 19.978], [-1.384, 0.911, 21.545], [-15.5, 3.682, 21.561], [-4.506, 0.928, 21.491], [-2.945, 3.691, 21.517], [-7.635, 0.935, 21.471], [-6.07, 3.707, 21.474], [-10.781, 0.921, 21.508], [-9.207, 3.702, 21.484], [-13.932, 0.909, 21.558], [-12.357, 3.686, 21.537], [-15.498, 5.522, 23.094], [-13.929, 2.749, 23.084], [-2.943, 5.528, 23.053], [-1.38, 2.748, 23.079], [-6.068, 5.542, 23.001], [-4.505, 2.762, 23.023], [-9.211, 5.541, 23.004], [-7.638, 2.773, 22.993], [-12.356, 5.528, 23.06], [-10.783, 2.761, 23.029], [-1.384, 0.91, 24.636], [-15.496, 3.682, 24.646], [-4.508, 0.926, 24.562], [-2.945, 3.691, 24.6], [-7.641, 0.933, 24.51], [-6.071, 3.704, 24.527], [-10.783, 0.923, 24.561], [-9.212, 3.702, 24.526], [-13.923, 0.908, 24.636], [-12.354, 3.688, 24.599]]}, "structure_relaxed_in_r2scan": {"lattice_angstrom": [[0.0, 5.545, 0.0], [-15.682, 0.0, 0.0], [-1.774, -2.021, 42.997]], "species": ["P", "P", "P", "P", "P", "P", "P", "P", "P", "P", "V", "V", "V", "V", "V", "V", "V", "V", "V", "V", "P", "P", "P", "P", "P", "P", "P", "P", "P", "P", "Si", "Ge", "Ge", "Si", "Si", "Si", "Ge", "Ge", "Ge", "Si", "Si", "Ge", "Ge", "Ge", "Si", "Si", "Si", "Ge", "Ge", "Si", "Si", "Si", "Ge", "Ge", "Si", "Si", "Si", "Si", "Ge", "Ge", "Ge", "Ge", "Si", "Si", "Si", "Si", "Ge", "Ge", "Ge", "Ge", "Si", "Si", "Si", "Si", "Ge", "Ge", "Ge", "Ge", "Si", "Si", "Si", "Si", "Ge", "Ge", "Ge", "Ge", "Si", "Si", "Si", "Si", "Ge", "Ge", "Ge", "Ge", "Si", "Si", "Si", "Si", "Ge", "Ge", "Ge", "Ge", "Si", "Si", "Si", "Si", "Ge", "Ge", "Ge", "Ge", "Ge", "Ge", "Ge", "Si", "Ge", "Si", "Si", "Si", "Si", "Ge", "Ge", "Si", "Si", "Si", "Ge", "Ge", "Ge", "Ge", "Ge", "Si", "Si", "Ge", "Si", "Si", "P", "P", "P", "P", "P", "P", "P", "P", "V", "V", "V", "V", "V", "V", "V", "V", "V", "V", "P", "P", "P", "P", "P", "P", "P", "P", "P", "P", "V", "V", "V", "V", "V", "V", "V", "V", "V", "V", "P", "P", "P", "P", "P", "P", "P", "P", "P", "P", "V", "V", "V", "V", "V", "V", "V", "V", "V", "V", "P", "P", "P", "P", "P", "P", "P", "P", "P", "P", "V", "V", "V", "V", "V", "V", "V", "V", "V", "V"], "cartesian_positions_angstrom": [[-5.871, 1.142, -16.937], [-7.42, 3.882, -16.92], [-4.323, 3.884, -16.914], [-8.986, 1.116, -16.894], [-2.762, 1.12, -16.888], [-1.199, 3.881, -16.84], [-10.553, 3.877, -16.846], [-13.72, 3.858, -16.793], [-12.131, 1.089, -16.804], [-15.308, 1.092, -16.801], [-7.391, 0.18, -15.39], [-4.356, 0.178, -15.385], [-5.87, 2.937, -15.341], [-2.819, 2.967, -15.315], [-8.928, 2.966, -15.321], [-12.095, 2.931, -15.24], [-15.342, 2.933, -15.235], [-1.263, 0.176, -15.233], [-10.492, 0.173, -15.238], [-13.719, 0.157, -15.184], [-5.876, 4.831, -13.905], [-4.304, 1.935, -13.825], [-7.446, 1.933, -13.831], [-2.895, 4.802, -13.815], [-8.855, 4.8, -13.822], [-1.295, 2.012, -13.778], [-10.454, 2.011, -13.785], [-15.365, 4.787, -13.781], [-12.068, 4.785, -13.785], [-13.717, 2.021, -13.765], [-5.878, 2.939, -12.376], [-3.696, 4.105, -11.725], [-8.059, 4.106, -11.729], [-9.984, 2.689, -11.663], [-1.769, 2.69, -11.658], [-13.718, 2.692, -11.6], [-15.58, 4.137, -11.556], [-11.855, 4.136, -11.559], [-5.878, 1.522, -10.119], [-3.927, 5.617, -9.874], [-7.829, 5.616, -9.876], [-1.908, 1.335, -9.733], [-9.847, 1.335, -9.736], [-13.718, 1.349, -9.664], [-15.649, 5.536, -9.662], [-11.788, 5.535, -9.665], [-5.879, 2.756, -7.986], [-3.952, 4.191, -7.907], [-7.806, 4.191, -7.908], [-9.773, 2.791, -7.836], [-1.984, 2.792, -7.834], [-13.719, 2.77, -7.758], [-0.001, 4.123, -7.76], [-11.756, 4.123, -7.761], [-11.74, 0.012, -5.854], [-7.815, -0.008, -5.905], [-3.944, -0.008, -5.904], [-0.018, 0.012, -5.854], [-13.72, 1.36, -5.843], [-9.769, 1.39, -5.882], [-5.88, 1.416, -5.94], [-1.99, 1.389, -5.881], [-9.802, 2.772, -3.921], [-5.881, 2.772, -3.921], [-1.96, 2.772, -3.921], [-13.722, 2.772, -3.921], [-11.762, 4.158, -3.921], [-7.841, 4.158, -3.921], [-3.921, 4.158, -3.921], [0.0, 4.158, -3.921], [-7.841, 0.0, -1.96], [-3.921, 0.0, -1.96], [0.0, 0.0, -1.96], [-11.762, 0.0, -1.96], [-9.802, 1.386, -1.96], [-5.881, 1.386, -1.96], [-1.96, 1.386, -1.96], [-13.722, 1.386, -1.96], [-5.881, 2.772, 0.0], [-1.96, 2.772, 0.0], [-13.722, 2.772, 0.0], [-9.802, 2.772, 0.0], [-7.841, 4.158, 0.0], [-3.921, 4.158, 0.0], [0.0, 4.158, 0.0], [-11.762, 4.158, 0.0], [-3.921, 0.0, 1.96], [0.0, 0.0, 1.96], [-11.762, 0.0, 1.96], [-7.841, 0.0, 1.96], [-5.881, 1.386, 1.96], [-1.96, 1.386, 1.96], [-13.722, 1.386, 1.96], [-9.802, 1.386, 1.96], [-1.96, 2.772, 3.921], [-13.722, 2.772, 3.921], [-9.802, 2.772, 3.921], [-5.881, 2.772, 3.921], [-3.921, 4.158, 3.921], [0.0, 4.158, 3.921], [-11.762, 4.158, 3.921], [-7.841, 4.158, 3.921], [0.006, -0.007, 5.892], [-11.777, -0.008, 5.887], [-7.844, 0.006, 5.862], [-3.909, 0.002, 5.87], [-1.949, 1.39, 5.89], [-13.727, 1.396, 5.906], [-9.817, 1.377, 5.87], [-5.872, 1.375, 5.861], [-7.841, 4.118, 7.776], [-3.911, 4.154, 7.819], [-11.776, 4.154, 7.855], [-5.872, 2.768, 7.8], [-15.677, 4.168, 7.874], [-9.811, 2.768, 7.817], [-1.956, 2.78, 7.853], [-13.726, 2.759, 7.903], [-7.83, 5.499, 9.704], [-5.899, 1.323, 9.702], [-9.764, 1.328, 9.726], [-3.932, 5.56, 9.757], [-11.73, 5.556, 9.807], [-0.033, 5.591, 9.821], [-1.981, 1.416, 9.829], [-13.719, 1.388, 9.909], [-7.81, 4.072, 11.592], [-4.027, 4.101, 11.621], [-11.607, 4.098, 11.686], [-5.914, 2.653, 11.644], [-9.704, 2.648, 11.683], [-0.059, 4.245, 11.794], [-13.712, 2.947, 11.775], [-2.047, 2.809, 11.794], [-6.005, 1.908, 13.774], [-9.431, 1.894, 13.801], [-2.506, 2.007, 13.855], [-15.626, 5.335, 13.884], [-7.717, 4.673, 13.837], [-11.161, 4.741, 13.896], [-4.33, 4.666, 13.861], [-13.704, 2.547, 13.974], [-7.681, 1.01, 15.195], [-4.378, 0.963, 15.253], [-6.058, 3.754, 15.258], [-9.348, 3.711, 15.298], [-14.037, 0.821, 15.45], [-10.812, 0.902, 15.426], [-15.38, 3.625, 15.468], [-1.295, 0.917, 15.475], [-2.917, 3.673, 15.448], [-12.42, 3.734, 15.529], [-6.065, 5.607, 16.809], [-7.664, 2.825, 16.819], [-9.222, 5.568, 16.853], [-2.91, 5.545, 16.902], [-4.507, 2.788, 16.858], [-1.335, 2.751, 16.953], [-10.814, 2.762, 16.919], [-12.393, 5.557, 16.966], [-13.926, 2.678, 17.012], [-15.498, 5.449, 17.008], [-1.371, 0.915, 18.492], [-15.489, 3.65, 18.531], [-4.512, 0.94, 18.4], [-2.945, 3.705, 18.455], [-7.631, 0.97, 18.355], [-6.087, 3.747, 18.365], [-10.78, 0.933, 18.463], [-9.211, 3.72, 18.406], [-13.938, 0.887, 18.531], [-12.367, 3.692, 18.498], [-15.499, 1.835, 20.047], [-13.931, 4.606, 20.045], [-2.95, 1.86, 19.987], [-1.383, 4.617, 20.016], [-6.075, 1.888, 19.944], [-4.515, 4.65, 19.956], [-9.204, 1.879, 19.958], [-7.638, 4.662, 19.946], [-12.356, 1.847, 20.015], [-10.778, 4.634, 19.984], [-1.393, 0.915, 21.569], [-15.501, 3.678, 21.585], [-4.518, 0.938, 21.51], [-2.958, 3.69, 21.541], [-7.634, 0.947, 21.482], [-6.078, 3.716, 21.487], [-10.772, 0.928, 21.528], [-9.197, 3.712, 21.501], [-13.93, 0.908, 21.582], [-12.349, 3.686, 21.558], [-15.5, 5.521, 23.114], [-13.928, 2.751, 23.105], [-2.954, 5.533, 23.078], [-1.388, 2.751, 23.099], [-6.075, 5.551, 23.028], [-4.516, 2.771, 23.05], [-9.204, 5.55, 23.031], [-7.638, 2.784, 23.018], [-12.35, 5.531, 23.08], [-10.775, 2.768, 23.054], [-1.385, 0.913, 24.669], [-15.497, 3.683, 24.687], [-4.519, 0.935, 24.599], [-2.956, 3.7, 24.641], [-7.639, 0.942, 24.553], [-6.082, 3.712, 24.566], [-10.773, 0.931, 24.598], [-9.205, 3.713, 24.566], [-13.925, 0.911, 24.668], [-12.35, 3.694, 24.641]]}}, {"contact_face": "(0001)", "contact_strains_percent": [3.8, 1.7], "area_angstrom2": 108.7, "formula": "Ge66P60Si66V60", "electron_barrier_eV": 0.7, "hole_barrier_eV": 0.34, "interface_energy_J_per_m2": 1.87, "k_mesh": [4, 2, 1], "largest_force_eV_per_angstrom": 0.114, "relaxation_settled": true, "thickest_mixed_layer_angstrom": 0.0, "contact_atoms": 120, "contact_atoms_over_3.6_angstrom_from_the_semiconductors": 89, "structure_from_the_learned_potential": {"lattice_angstrom": [[-7.841, 5.545, 0.0], [-3.921, -11.089, 0.0], [3.42, -0.636, 41.113]], "species": ["V", "V", "V", "V", "V", "V", "V", "V", "V", "V", "V", "V", "P", "P", "P", "P", "P", "P", "P", "P", "P", "P", "P", "P", "V", "V", "V", "V", "V", "V", "V", "V", "V", "V", "V", "V", "Si", "Si", "Si", "Ge", "Si", "Si", "Si", "Ge", "Ge", "Ge", "Ge", "Ge", "Ge", "Si", "Ge", "Si", "Ge", "Si", "Si", "Ge", "Si", "Ge", "Si", "Ge", "Si", "Si", "Ge", "Ge", "Si", "Ge", "Si", "Ge", "Si", "Si", "Si", "Si", "Si", "Ge", "Ge", "Ge", "Ge", "Ge", "Si", "Si", "Si", "Si", "Si", "Ge", "Ge", "Ge", "Ge", "Ge", "Si", "Si", "Si", "Si", "Si", "Ge", "Ge", "Ge", "Ge", "Ge", "Si", "Si", "Si", "Si", "Si", "Ge", "Ge", "Ge", "Ge", "Ge", "Si", "Si", "Si", "Si", "Si", "Ge", "Ge", "Ge", "Ge", "Ge", "Si", "Si", "Si", "Si", "Si", "Ge", "Ge", "Ge", "Ge", "Ge", "Si", "Si", "Si", "Si", "Si", "Ge", "Ge", "Ge", "Ge", "Ge", "Ge", "Ge", "Si", "Si", "Ge", "Ge", "Si", "Si", "Ge", "Si", "Si", "Ge", "Si", "Ge", "Si", "Si", "Ge", "Ge", "Si", "Ge", "Ge", "Ge", "Ge", "Si", "Si", "Ge", "Ge", "Si", "Si", "Si", "P", "P", "P", "P", "P", "P", "P", "P", "P", "P", "P", "P", "V", "V", "V", "V", "V", "V", "V", "V", "V", "V", "V", "V", "P", "P", "P", "P", "P", "P", "P", "P", "P", "P", "P", "P", "V", "V", "V", "V", "V", "V", "V", "V", "V", "V", "V", "V", "P", "P", "P", "P", "P", "P", "P", "P", "P", "P", "P", "P", "V", "V", "V", "V", "V", "V", "V", "V", "V", "V", "V", "V", "P", "P", "P", "P", "P", "P", "P", "P", "P", "P", "P", "P"], "cartesian_positions_angstrom": [[-7.763, -7.538, -16.779], [-5.138, -9.392, -16.778], [-10.353, -5.652, -16.776], [-4.839, -6.148, -16.776], [-1.564, -1.542, -16.763], [-10.03, -2.43, -16.77], [-4.173, 0.319, -16.757], [-1.856, -4.753, -16.757], [-4.49, -2.899, -16.753], [-7.417, -4.296, -16.759], [-6.802, 2.178, -16.749], [-7.085, -1.051, -16.732], [-2.98, -6.264, -15.269], [-2.301, 0.158, -15.251], [-4.96, 2.021, -15.24], [-7.542, 3.948, -15.245], [-11.102, -3.939, -15.247], [-5.933, -7.717, -15.246], [-8.488, -5.843, -15.238], [-2.652, -3.087, -15.215], [-5.542, -4.44, -15.212], [-8.19, -2.601, -15.2], [-5.202, -1.193, -15.174], [-7.831, 0.648, -15.158], [-5.127, -9.433, -13.836], [-4.857, -6.207, -13.821], [-6.824, 2.313, -13.805], [-10.291, -5.594, -13.802], [-1.614, -1.553, -13.774], [-7.072, -1.145, -13.773], [-7.383, -4.347, -13.763], [-7.839, -7.602, -13.759], [-4.061, 0.399, -13.746], [-1.88, -4.811, -13.746], [-10.109, -2.343, -13.747], [-4.509, -2.905, -13.707], [-9.122, -3.765, -12.09], [-5.3, 1.731, -12.037], [-2.806, 2.02, -12.036], [-8.03, 4.852, -12.01], [-6.413, -2.907, -11.991], [-3.316, -5.782, -11.997], [-2.034, -3.154, -11.96], [-6.635, -6.294, -11.975], [-4.173, -8.108, -11.96], [-8.635, -1.015, -11.894], [-3.784, -1.319, -11.882], [-9.368, -6.871, -11.793], [-5.96, -3.981, -9.805], [-7.743, -5.655, -9.846], [-9.706, -4.235, -9.815], [-3.97, -10.981, -9.802], [-5.852, 1.104, -9.796], [-8.005, 0.001, -9.79], [-3.885, -5.253, -9.792], [-2.145, 1.323, -9.774], [-3.914, -0.294, -9.686], [-1.917, -3.922, -9.665], [-5.868, 2.717, -7.956], [-3.925, -6.895, -7.975], [-9.803, -2.758, -7.919], [-5.878, -8.322, -7.878], [-7.785, 4.194, -7.873], [-7.824, -6.986, -7.869], [-5.93, -2.754, -7.777], [-7.877, -1.364, -7.824], [-1.902, -2.686, -7.696], [-3.929, -1.472, -7.671], [-3.922, 0.046, -5.845], [-7.869, -5.567, -5.909], [0.041, 0.006, -5.887], [-3.928, -5.577, -5.926], [-7.836, 0.008, -5.865], [-5.903, -4.195, -5.871], [-5.888, 1.418, -5.91], [-1.955, -4.186, -5.847], [-1.925, 1.392, -5.896], [-9.796, -4.124, -5.913], [-5.881, -8.317, -3.921], [-5.881, -2.772, -3.921], [-9.802, -2.772, -3.921], [-1.96, -2.772, -3.921], [-5.881, 2.772, -3.921], [-3.921, -1.386, -3.921], [-7.841, -6.931, -3.921], [-7.841, 4.158, -3.921], [-3.921, -6.931, -3.921], [-7.841, -1.386, -3.921], [-3.921, -5.545, -1.96], [-3.921, 0.0, -1.96], [-7.841, 0.0, -1.96], [-11.762, -5.545, -1.96], [-7.841, -5.545, -1.96], [-1.96, 1.386, -1.96], [-5.881, -4.158, -1.96], [-9.802, -4.158, -1.96], [-1.96, -4.158, -1.96], [-5.881, 1.386, -1.96], [-1.96, -2.772, 0.0], [-5.881, -8.317, 0.0], [-5.881, 2.772, 0.0], [-9.802, -2.772, 0.0], [-5.881, -2.772, 0.0], [-3.921, -6.931, 0.0], [-3.921, -1.386, 0.0], [-7.841, -1.386, 0.0], [-7.841, 4.158, 0.0], [-7.841, -6.931, 0.0], [-11.762, -5.545, 1.96], [-3.921, -5.545, 1.96], [-7.841, -5.545, 1.96], [-7.841, 0.0, 1.96], [-3.921, 0.0, 1.96], [-1.96, -4.158, 1.96], [-1.96, 1.386, 1.96], [-5.881, 1.386, 1.96], [-9.802, -4.158, 1.96], [-5.881, -4.158, 1.96], [-9.802, -2.772, 3.921], [-1.96, -2.772, 3.921], [-5.881, -2.772, 3.921], [-5.881, 2.772, 3.921], [-5.881, -8.317, 3.921], [-7.841, 4.158, 3.921], [-3.921, -6.931, 3.921], [-7.841, -6.931, 3.921], [-7.841, -1.386, 3.921], [-3.921, -1.386, 3.921], [-7.844, 0.001, 5.89], [-0.021, 0.021, 5.854], [-3.914, -0.02, 5.879], [-7.85, -5.562, 5.916], [-3.911, -5.538, 5.888], [-9.802, -4.166, 5.89], [-1.954, -4.149, 5.909], [-5.896, -4.166, 5.895], [-5.867, 1.37, 5.862], [-1.973, 1.41, 5.884], [-7.845, 4.137, 7.767], [-3.944, -1.457, 7.812], [-5.892, 2.797, 7.782], [-5.862, -8.25, 7.827], [-7.885, -1.379, 7.862], [-3.868, -6.908, 7.864], [-9.78, -2.804, 7.873], [-5.94, -2.796, 7.875], [-7.849, -6.893, 7.941], [-1.959, -2.811, 7.925], [-3.976, 0.117, 9.586], [-1.906, 1.29, 9.627], [-11.654, -5.507, 9.65], [-6.015, 1.321, 9.64], [-3.923, -5.482, 9.816], [-7.92, -0.039, 9.87], [-5.883, -4.205, 9.847], [-9.748, -4.14, 9.891], [-7.842, -5.636, 10.047], [-1.969, -4.065, 10.035], [-4.0, -1.014, 11.614], [-7.591, 4.33, 11.629], [-4.168, -6.94, 11.662], [-5.8, -8.686, 11.689], [-6.134, 2.474, 11.688], [-7.911, -7.531, 11.714], [-7.732, -1.592, 11.721], [-5.618, -2.764, 11.737], [-1.931, -2.205, 11.768], [-9.924, -2.602, 11.772], [-5.463, -9.616, 13.764], [-6.899, 1.828, 13.777], [-4.376, -0.049, 13.786], [-10.768, -6.043, 13.815], [-4.899, -3.265, 13.852], [-4.933, -6.423, 13.855], [-2.137, -5.111, 13.865], [-7.696, -4.587, 13.866], [-10.254, -2.86, 13.95], [-1.891, -2.021, 13.971], [-7.463, -1.294, 13.977], [-8.014, -7.665, 13.995], [-3.371, 1.543, 15.254], [-0.817, -0.304, 15.263], [-6.228, 0.162, 15.288], [-8.816, 1.904, 15.311], [-3.993, -4.896, 15.327], [-9.564, -4.568, 15.321], [-4.315, -8.172, 15.314], [-6.003, 3.403, 15.317], [-6.833, -6.212, 15.334], [-3.757, -1.729, 15.329], [-6.673, -3.064, 15.372], [-9.282, -1.215, 15.384], [-2.628, -0.161, 16.813], [-3.596, -9.896, 16.825], [-5.197, 1.7, 16.827], [-6.187, -8.012, 16.827], [-7.848, 3.533, 16.826], [-2.896, -3.398, 16.848], [-5.556, -1.546, 16.865], [-8.778, -6.188, 16.856], [-5.833, -4.749, 16.882], [-8.108, 0.278, 16.871], [-3.274, -6.633, 16.875], [-8.514, -2.956, 16.876], [-3.991, -4.918, 18.359], [-6.634, -3.069, 18.36], [-6.929, -6.318, 18.345], [-3.355, 1.544, 18.326], [-3.679, -1.69, 18.333], [-9.246, -1.236, 18.356], [-9.586, -4.495, 18.345], [-5.976, 3.383, 18.331], [-6.27, 0.167, 18.35], [-4.346, -8.186, 18.338], [-0.772, -0.316, 18.322], [-8.89, 1.999, 18.338], [-2.14, -5.07, 19.857], [-4.76, -3.216, 19.854], [-5.082, -6.467, 19.855], [-5.429, -9.706, 19.847], [-1.826, -1.846, 19.845], [-7.378, -1.369, 19.858], [-7.71, -4.617, 19.854], [-8.033, -7.849, 19.847], [-4.424, 0.008, 19.852], [-10.327, -2.778, 19.854], [-10.667, -6.015, 19.846], [-7.046, 1.856, 19.854], [-3.998, -4.919, 21.349], [-6.615, -3.07, 21.349], [-6.945, -6.318, 21.348], [-3.356, 1.538, 21.351], [-3.671, -1.692, 21.352], [-9.238, -1.232, 21.35], [-9.572, -4.485, 21.347], [-5.972, 3.383, 21.348], [-6.285, 0.154, 21.352], [-4.347, -8.18, 21.348], [-0.757, -0.316, 21.351], [-8.908, 2.006, 21.351], [-3.262, -6.635, 22.851], [-5.851, -4.773, 22.852], [-6.202, -8.021, 22.863], [-2.606, -0.162, 22.873], [-2.92, -3.391, 22.873], [-8.479, -2.94, 22.853], [-8.804, -6.182, 22.856], [-5.213, 1.682, 22.861], [-5.518, -1.543, 22.868], [-3.585, -9.881, 22.857], [-7.832, 3.531, 22.861], [-8.148, 0.301, 22.865]]}, "structure_relaxed_in_r2scan": {"lattice_angstrom": [[-7.841, 5.545, 0.0], [-3.921, -11.089, 0.0], [3.419, -0.643, 41.163]], "species": ["V", "V", "V", "V", "V", "V", "V", "V", "V", "V", "V", "V", "P", "P", "P", "P", "P", "P", "P", "P", "P", "P", "P", "P", "V", "V", "V", "V", "V", "V", "V", "V", "V", "V", "V", "V", "Si", "Si", "Si", "Ge", "Si", "Si", "Si", "Ge", "Ge", "Ge", "Ge", "Ge", "Ge", "Si", "Ge", "Si", "Ge", "Si", "Si", "Ge", "Si", "Ge", "Si", "Ge", "Si", "Si", "Ge", "Ge", "Si", "Ge", "Si", "Ge", "Si", "Si", "Si", "Si", "Si", "Ge", "Ge", "Ge", "Ge", "Ge", "Si", "Si", "Si", "Si", "Si", "Ge", "Ge", "Ge", "Ge", "Ge", "Si", "Si", "Si", "Si", "Si", "Ge", "Ge", "Ge", "Ge", "Ge", "Si", "Si", "Si", "Si", "Si", "Ge", "Ge", "Ge", "Ge", "Ge", "Si", "Si", "Si", "Si", "Si", "Ge", "Ge", "Ge", "Ge", "Ge", "Si", "Si", "Si", "Si", "Si", "Ge", "Ge", "Ge", "Ge", "Ge", "Si", "Si", "Si", "Si", "Si", "Ge", "Ge", "Ge", "Ge", "Ge", "Ge", "Ge", "Si", "Si", "Ge", "Ge", "Si", "Si", "Ge", "Si", "Si", "Ge", "Si", "Ge", "Si", "Si", "Ge", "Ge", "Si", "Ge", "Ge", "Ge", "Ge", "Si", "Si", "Ge", "Ge", "Si", "Si", "Si", "P", "P", "P", "P", "P", "P", "P", "P", "P", "P", "P", "P", "V", "V", "V", "V", "V", "V", "V", "V", "V", "V", "V", "V", "P", "P", "P", "P", "P", "P", "P", "P", "P", "P", "P", "P", "V", "V", "V", "V", "V", "V", "V", "V", "V", "V", "V", "V", "P", "P", "P", "P", "P", "P", "P", "P", "P", "P", "P", "P", "V", "V", "V", "V", "V", "V", "V", "V", "V", "V", "V", "V", "P", "P", "P", "P", "P", "P", "P", "P", "P", "P", "P", "P"], "cartesian_positions_angstrom": [[-7.769, -7.543, -16.787], [-5.139, -9.376, -16.795], [-10.356, -5.64, -16.785], [-4.82, -6.158, -16.79], [-1.57, -1.547, -16.781], [-10.014, -2.418, -16.782], [-4.186, 0.324, -16.779], [-1.873, -4.748, -16.783], [-4.481, -2.892, -16.769], [-7.429, -4.283, -16.778], [-6.793, 2.176, -16.768], [-7.078, -1.067, -16.757], [-2.98, -6.251, -15.26], [-2.306, 0.17, -15.259], [-4.976, 2.012, -15.228], [-7.554, 3.959, -15.236], [-11.102, -3.916, -15.246], [-5.934, -7.714, -15.246], [-8.492, -5.841, -15.236], [-2.649, -3.093, -15.221], [-5.557, -4.439, -15.216], [-8.188, -2.599, -15.189], [-5.188, -1.182, -15.173], [-7.84, 0.63, -15.178], [-5.133, -9.442, -13.843], [-4.875, -6.2, -13.819], [-6.867, 2.292, -13.804], [-10.308, -5.575, -13.809], [-1.631, -1.54, -13.771], [-7.057, -1.122, -13.783], [-7.377, -4.359, -13.765], [-7.835, -7.602, -13.779], [-4.04, 0.416, -13.748], [-1.849, -4.818, -13.746], [-10.122, -2.338, -13.744], [-4.522, -2.906, -13.732], [-9.103, -3.716, -12.066], [-5.32, 1.702, -12.021], [-2.788, 2.015, -12.02], [-8.034, 4.838, -11.998], [-6.381, -2.93, -11.981], [-3.319, -5.775, -12.003], [-1.918, -3.151, -11.942], [-6.611, -6.377, -11.939], [-4.13, -8.16, -11.871], [-8.617, -0.955, -11.911], [-3.815, -1.327, -11.886], [-9.408, -6.906, -11.834], [-5.946, -3.972, -9.791], [-7.727, -5.65, -9.826], [-9.704, -4.238, -9.8], [-3.978, -10.99, -9.776], [-5.863, 1.093, -9.78], [-8.012, -0.014, -9.765], [-3.87, -5.263, -9.79], [-2.158, 1.318, -9.759], [-3.924, -0.308, -9.677], [-1.903, -3.922, -9.652], [-5.873, 2.715, -7.94], [-3.926, -6.899, -7.969], [-9.801, -2.763, -7.896], [-5.888, -8.321, -7.867], [-7.795, 4.192, -7.851], [-7.83, -6.983, -7.856], [-5.921, -2.755, -7.759], [-7.875, -1.373, -7.802], [-1.906, -2.688, -7.677], [-3.929, -1.473, -7.659], [-3.92, 0.047, -5.844], [-7.871, -5.564, -5.901], [0.037, 0.008, -5.876], [-3.93, -5.576, -5.922], [-7.835, 0.008, -5.858], [-5.905, -4.2, -5.863], [-5.891, 1.413, -5.902], [-1.957, -4.193, -5.841], [-1.927, 1.391, -5.892], [-9.803, -4.13, -5.901], [-5.881, -8.317, -3.921], [-5.881, -2.772, -3.921], [-9.802, -2.772, -3.921], [-1.96, -2.772, -3.921], [-5.881, 2.772, -3.921], [-3.921, -1.386, -3.921], [-7.841, -6.931, -3.921], [-7.841, 4.158, -3.921], [-3.921, -6.931, -3.921], [-7.841, -1.386, -3.921], [-3.921, -5.545, -1.96], [-3.921, 0.0, -1.96], [-7.841, 0.0, -1.96], [-11.762, -5.545, -1.96], [-7.841, -5.545, -1.96], [-1.96, 1.386, -1.96], [-5.881, -4.158, -1.96], [-9.802, -4.158, -1.96], [-1.96, -4.158, -1.96], [-5.881, 1.386, -1.96], [-1.96, -2.772, 0.0], [-5.881, -8.317, 0.0], [-5.881, 2.772, 0.0], [-9.802, -2.772, 0.0], [-5.881, -2.772, 0.0], [-3.921, -6.931, 0.0], [-3.921, -1.386, 0.0], [-7.841, -1.386, 0.0], [-7.841, 4.158, 0.0], [-7.841, -6.931, 0.0], [-11.762, -5.545, 1.96], [-3.921, -5.545, 1.96], [-7.841, -5.545, 1.96], [-7.841, 0.0, 1.96], [-3.921, 0.0, 1.96], [-1.96, -4.158, 1.96], [-1.96, 1.386, 1.96], [-5.881, 1.386, 1.96], [-9.802, -4.158, 1.96], [-5.881, -4.158, 1.96], [-9.802, -2.772, 3.921], [-1.96, -2.772, 3.921], [-5.881, -2.772, 3.921], [-5.881, 2.772, 3.921], [-5.881, -8.317, 3.921], [-7.841, 4.158, 3.921], [-3.921, -6.931, 3.921], [-7.841, -6.931, 3.921], [-7.841, -1.386, 3.921], [-3.921, -1.386, 3.921], [-7.841, 0.009, 5.88], [-0.018, 0.02, 5.852], [-3.912, -0.017, 5.875], [-7.845, -5.556, 5.905], [-3.908, -5.537, 5.885], [-9.802, -4.17, 5.882], [-1.955, -4.148, 5.904], [-5.894, -4.164, 5.892], [-5.865, 1.372, 5.861], [-1.97, 1.41, 5.883], [-7.84, 4.137, 7.758], [-3.937, -1.453, 7.805], [-5.886, 2.805, 7.772], [-5.854, -8.253, 7.825], [-7.88, -1.377, 7.836], [-3.862, -6.915, 7.852], [-9.771, -2.795, 7.848], [-5.933, -2.786, 7.866], [-7.841, -6.896, 7.919], [-1.951, -2.802, 7.912], [-3.97, 0.118, 9.572], [-1.903, 1.286, 9.619], [-11.649, -5.504, 9.63], [-5.999, 1.327, 9.616], [-3.912, -5.486, 9.793], [-7.896, -0.038, 9.834], [-5.871, -4.207, 9.822], [-9.75, -4.126, 9.865], [-7.841, -5.63, 10.015], [-1.954, -4.067, 10.013], [-4.0, -1.017, 11.593], [-7.578, 4.329, 11.603], [-4.156, -6.927, 11.652], [-5.793, -8.672, 11.665], [-6.128, 2.481, 11.659], [-7.906, -7.518, 11.67], [-7.72, -1.583, 11.682], [-5.615, -2.773, 11.711], [-1.92, -2.207, 11.717], [-9.91, -2.595, 11.736], [-5.469, -9.623, 13.75], [-6.908, 1.836, 13.766], [-4.387, -0.059, 13.778], [-10.762, -6.048, 13.795], [-4.893, -3.262, 13.845], [-4.946, -6.419, 13.85], [-2.14, -5.124, 13.86], [-7.702, -4.584, 13.877], [-10.266, -2.866, 13.926], [-1.899, -2.012, 13.931], [-7.456, -1.3, 13.955], [-8.01, -7.691, 13.962], [-3.365, 1.538, 15.244], [-0.821, -0.325, 15.243], [-6.227, 0.18, 15.275], [-8.848, 1.934, 15.297], [-3.986, -4.898, 15.319], [-9.585, -4.555, 15.309], [-4.327, -8.17, 15.298], [-5.994, 3.394, 15.303], [-6.874, -6.241, 15.326], [-3.745, -1.726, 15.319], [-6.664, -3.042, 15.355], [-9.281, -1.234, 15.369], [-2.624, -0.164, 16.82], [-3.605, -9.898, 16.83], [-5.197, 1.7, 16.837], [-6.195, -8.015, 16.836], [-7.85, 3.529, 16.831], [-2.907, -3.392, 16.86], [-5.555, -1.542, 16.866], [-8.798, -6.198, 16.855], [-5.829, -4.752, 16.878], [-8.114, 0.278, 16.869], [-3.282, -6.647, 16.876], [-8.519, -2.95, 16.877], [-3.992, -4.923, 18.351], [-6.64, -3.084, 18.355], [-6.942, -6.313, 18.339], [-3.354, 1.544, 18.326], [-3.675, -1.69, 18.338], [-9.246, -1.238, 18.351], [-9.584, -4.492, 18.342], [-5.975, 3.381, 18.333], [-6.279, 0.167, 18.344], [-4.352, -8.193, 18.339], [-0.767, -0.32, 18.326], [-8.899, 1.997, 18.337], [-2.145, -5.077, 19.871], [-4.76, -3.224, 19.863], [-5.091, -6.468, 19.866], [-5.433, -9.712, 19.86], [-1.828, -1.848, 19.864], [-7.379, -1.373, 19.868], [-7.714, -4.62, 19.865], [-8.035, -7.852, 19.86], [-4.43, 0.009, 19.865], [-10.334, -2.78, 19.867], [-10.666, -6.016, 19.858], [-7.052, 1.852, 19.864], [-4.004, -4.932, 21.364], [-6.616, -3.073, 21.364], [-6.954, -6.317, 21.364], [-3.358, 1.544, 21.371], [-3.68, -1.696, 21.369], [-9.241, -1.24, 21.365], [-9.574, -4.485, 21.366], [-5.976, 3.38, 21.364], [-6.289, 0.149, 21.368], [-4.356, -8.178, 21.365], [-0.753, -0.318, 21.364], [-8.907, 2.0, 21.366], [-3.264, -6.639, 22.889], [-5.857, -4.776, 22.881], [-6.205, -8.015, 22.893], [-2.61, -0.165, 22.901], [-2.916, -3.397, 22.898], [-8.471, -2.944, 22.882], [-8.811, -6.183, 22.888], [-5.214, 1.678, 22.895], [-5.521, -1.544, 22.896], [-3.592, -9.884, 22.887], [-7.833, 3.529, 22.887], [-8.153, 0.298, 22.895]]}}, {"contact_face": "(0001)", "contact_strains_percent": [1.7, -6.6], "area_angstrom2": 65.2, "formula": "Ge43P30Si43V32", "electron_barrier_eV": 0.68, "hole_barrier_eV": 0.35, "interface_energy_J_per_m2": 1.59, "rough_electron_barriers_at_the_semiconductors_upper_and_lower_faces_from_the_field_in_its_middle_eV": [0.5, 0.86], "k_mesh": [6, 2, 1], "largest_force_eV_per_angstrom": 0.093, "relaxation_settled": true, "thickest_mixed_layer_angstrom": 0.0, "contact_atoms": 62, "contact_atoms_over_3.6_angstrom_from_the_semiconductors": 48, "structure_from_the_learned_potential": {"lattice_angstrom": [[0.0, 5.545, 0.0], [-11.762, 0.0, 0.0], [-5.103, 2.345, 40.672]], "species": ["V", "V", "V", "V", "V", "V", "V", "V", "P", "P", "P", "P", "P", "P", "P", "P", "V", "V", "V", "V", "V", "V", "V", "V", "Si", "Si", "Si", "Si", "Ge", "Ge", "Ge", "Ge", "Si", "Ge", "Ge", "Ge", "Si", "Si", "Ge", "Si", "Si", "Si", "Ge", "Ge", "Si", "Si", "Si", "Ge", "Ge", "Ge", "Si", "Si", "Si", "Ge", "Ge", "Ge", "Si", "Si", "Si", "Ge", "Ge", "Ge", "Si", "Si", "Si", "Ge", "Ge", "Ge", "Si", "Si", "Si", "Ge", "Ge", "Ge", "Si", "Si", "Si", "Ge", "Ge", "Ge", "Si", "Si", "Si", "Ge", "Ge", "Ge", "Ge", "Ge", "Ge", "Si", "Si", "Si", "Si", "Si", "Ge", "Ge", "Ge", "Si", "Ge", "Si", "Si", "Ge", "Si", "Ge", "Ge", "Ge", "Ge", "Si", "Si", "Si", "P", "P", "P", "P", "P", "P", "V", "V", "V", "V", "V", "V", "V", "V", "P", "P", "P", "P", "P", "P", "P", "P", "V", "V", "V", "V", "V", "V", "V", "V", "P", "P", "P", "P", "P", "P", "P", "P"], "cartesian_positions_angstrom": [[-7.829, 3.67, -16.988], [-6.345, 0.897, -16.966], [-9.32, 0.91, -16.979], [-10.817, 3.713, -16.966], [-4.881, 3.692, -16.949], [-0.532, 0.951, -16.938], [-3.43, 0.937, -16.926], [-1.989, 3.734, -16.922], [-6.353, 2.709, -15.384], [-9.34, 2.719, -15.404], [-7.844, 5.451, -15.41], [-4.88, 5.494, -15.339], [-10.819, 5.514, -15.364], [-0.512, 2.774, -15.321], [-3.427, 2.761, -15.296], [-1.968, 5.556, -15.266], [-9.293, 0.896, -13.899], [-6.403, 0.895, -13.882], [-7.854, 3.627, -13.894], [-4.936, 3.713, -13.786], [-10.764, 3.724, -13.814], [-3.492, 0.997, -13.745], [-0.44, 1.022, -13.758], [-1.957, 3.747, -13.717], [-7.851, 1.782, -12.136], [-10.512, 1.97, -12.064], [-5.155, 1.957, -12.047], [-1.989, 1.932, -12.013], [-6.492, 4.527, -11.95], [-0.433, 4.732, -11.933], [-9.228, 4.531, -11.951], [-3.481, 4.68, -11.914], [-7.831, 0.081, -10.082], [-5.731, 1.368, -9.772], [-9.938, 1.374, -9.783], [-1.959, 1.388, -9.677], [-0.084, 5.477, -9.691], [-3.827, 5.467, -9.683], [-7.834, 4.215, -8.023], [-5.883, 2.804, -7.876], [-9.789, 2.806, -7.883], [-1.956, 2.76, -7.757], [-11.771, 4.113, -7.766], [-3.9, 4.112, -7.755], [0.029, 0.015, -5.862], [-7.84, -0.037, -5.949], [-3.945, 0.018, -5.858], [-1.955, 1.349, -5.843], [-9.766, 1.402, -5.908], [-5.912, 1.401, -5.904], [-9.802, 2.772, -3.921], [-5.881, 2.772, -3.921], [-1.96, 2.772, -3.921], [0.0, 4.158, -3.921], [-7.841, 4.158, -3.921], [-3.921, 4.158, -3.921], [-7.841, 0.0, -1.96], [-3.921, 0.0, -1.96], [0.0, 0.0, -1.96], [-9.802, 1.386, -1.96], [-5.881, 1.386, -1.96], [-1.96, 1.386, -1.96], [-5.881, 2.772, 0.0], [-1.96, 2.772, 0.0], [-9.802, 2.772, 0.0], [-7.841, 4.158, 0.0], [-3.921, 4.158, 0.0], [0.0, 4.158, 0.0], [-3.921, 0.0, 1.96], [0.0, 0.0, 1.96], [-7.841, 0.0, 1.96], [-5.881, 1.386, 1.96], [-1.96, 1.386, 1.96], [-9.802, 1.386, 1.96], [-1.96, 2.772, 3.921], [-9.802, 2.772, 3.921], [-5.881, 2.772, 3.921], [-3.921, 4.158, 3.921], [0.0, 4.158, 3.921], [-7.841, 4.158, 3.921], [-0.005, -0.002, 5.884], [-7.842, -0.003, 5.887], [-3.927, -0.001, 5.886], [-1.965, 1.385, 5.884], [-9.802, 1.381, 5.877], [-5.883, 1.388, 5.889], [-3.929, 4.162, 7.855], [-7.841, 4.157, 7.855], [-11.768, 4.147, 7.842], [-5.884, 2.769, 7.86], [-9.803, 2.767, 7.834], [-1.974, 2.771, 7.848], [-3.931, 5.536, 9.831], [-7.832, 5.544, 9.823], [-1.972, 1.383, 9.809], [-5.88, 1.396, 9.839], [-9.81, 1.365, 9.784], [-11.783, 5.542, 9.798], [-3.91, 4.134, 11.792], [-9.822, 2.816, 11.687], [-1.966, 2.762, 11.778], [-7.858, 4.142, 11.783], [-5.883, 2.768, 11.828], [-0.017, 4.156, 11.758], [-5.882, 1.223, 13.67], [-1.939, 1.36, 13.717], [-9.83, 1.478, 13.617], [-3.881, 5.46, 13.795], [-11.727, 0.043, 13.683], [-7.944, 5.571, 13.706], [-3.957, 4.456, 15.814], [-8.236, 4.981, 15.855], [-9.913, 2.269, 15.807], [-1.569, 2.184, 15.875], [-5.948, 1.768, 15.909], [-11.59, 5.028, 15.845], [-5.451, 3.368, 17.418], [-11.553, 3.181, 17.241], [-4.279, 0.557, 17.438], [-9.95, 0.437, 17.29], [-2.746, 3.337, 17.469], [-8.423, 3.211, 17.337], [-7.012, 0.519, 17.508], [-1.252, 0.472, 17.426], [-4.127, 2.327, 19.008], [-5.606, 5.087, 19.028], [-10.001, 2.288, 18.864], [-7.045, 2.34, 18.987], [-11.464, 5.042, 18.895], [-2.692, 5.115, 18.994], [-1.185, 2.295, 18.958], [-8.55, 5.029, 18.947], [-8.561, 3.259, 20.534], [-7.112, 0.516, 20.551], [-11.446, 3.247, 20.514], [-10.006, 0.481, 20.513], [-2.64, 3.284, 20.562], [-1.152, 0.482, 20.535], [-5.617, 3.295, 20.583], [-4.146, 0.526, 20.582], [-7.101, 4.261, 22.148], [-5.636, 1.482, 22.15], [-10.001, 4.232, 22.133], [-8.556, 1.475, 22.139], [-1.155, 4.212, 22.125], [-11.452, 1.446, 22.123], [-4.136, 4.242, 22.149], [-2.644, 1.453, 22.131]]}, "structure_relaxed_in_r2scan": {"lattice_angstrom": [[0.0, 5.545, 0.0], [-11.762, 0.0, 0.0], [-5.111, 2.391, 40.698]], "species": ["V", "V", "V", "V", "V", "V", "V", "V", "P", "P", "P", "P", "P", "P", "P", "P", "V", "V", "V", "V", "V", "V", "V", "V", "Si", "Si", "Si", "Si", "Ge", "Ge", "Ge", "Ge", "Si", "Ge", "Ge", "Ge", "Si", "Si", "Ge", "Si", "Si", "Si", "Ge", "Ge", "Si", "Si", "Si", "Ge", "Ge", "Ge", "Si", "Si", "Si", "Ge", "Ge", "Ge", "Si", "Si", "Si", "Ge", "Ge", "Ge", "Si", "Si", "Si", "Ge", "Ge", "Ge", "Si", "Si", "Si", "Ge", "Ge", "Ge", "Si", "Si", "Si", "Ge", "Ge", "Ge", "Si", "Si", "Si", "Ge", "Ge", "Ge", "Ge", "Ge", "Ge", "Si", "Si", "Si", "Si", "Si", "Ge", "Ge", "Ge", "Si", "Ge", "Si", "Si", "Ge", "Si", "Ge", "Ge", "Ge", "Ge", "Si", "Si", "Si", "P", "P", "P", "P", "P", "P", "V", "V", "V", "V", "V", "V", "V", "V", "P", "P", "P", "P", "P", "P", "P", "P", "V", "V", "V", "V", "V", "V", "V", "V", "P", "P", "P", "P", "P", "P", "P", "P"], "cartesian_positions_angstrom": [[-7.844, 3.641, -17.02], [-6.357, 0.878, -17.006], [-9.335, 0.895, -17.012], [-10.812, 3.701, -16.988], [-4.878, 3.672, -16.982], [-0.522, 0.951, -16.967], [-3.415, 0.928, -16.968], [-1.966, 3.724, -16.961], [-6.362, 2.701, -15.41], [-9.335, 2.71, -15.414], [-7.848, 5.442, -15.429], [-4.875, 5.493, -15.366], [-10.82, 5.509, -15.37], [-0.516, 2.773, -15.331], [-3.411, 2.762, -15.323], [-1.963, 5.549, -15.296], [-9.295, 0.884, -13.924], [-6.398, 0.878, -13.922], [-7.848, 3.621, -13.899], [-4.942, 3.698, -13.844], [-10.756, 3.707, -13.85], [-3.478, 0.991, -13.785], [-0.453, 1.008, -13.784], [-1.961, 3.755, -13.75], [-7.839, 1.63, -12.109], [-10.489, 1.902, -12.05], [-5.177, 1.891, -12.05], [-1.977, 1.95, -12.01], [-6.467, 4.462, -11.923], [-0.4, 4.725, -11.94], [-9.242, 4.473, -11.925], [-3.534, 4.701, -11.933], [-7.838, 0.115, -10.043], [-5.735, 1.367, -9.732], [-9.944, 1.368, -9.732], [-1.962, 1.406, -9.667], [-0.099, 5.481, -9.666], [-3.822, 5.477, -9.664], [-7.84, 4.219, -7.998], [-5.873, 2.817, -7.85], [-9.807, 2.818, -7.85], [-1.96, 2.764, -7.738], [-11.784, 4.122, -7.744], [-3.898, 4.121, -7.741], [0.018, 0.023, -5.852], [-7.841, -0.027, -5.937], [-3.937, 0.024, -5.851], [-1.959, 1.354, -5.832], [-9.774, 1.401, -5.897], [-5.909, 1.401, -5.897], [-9.802, 2.772, -3.921], [-5.881, 2.772, -3.921], [-1.96, 2.772, -3.921], [0.0, 4.158, -3.921], [-7.841, 4.158, -3.921], [-3.921, 4.158, -3.921], [-7.841, 0.0, -1.96], [-3.921, 0.0, -1.96], [0.0, 0.0, -1.96], [-9.802, 1.386, -1.96], [-5.881, 1.386, -1.96], [-1.96, 1.386, -1.96], [-5.881, 2.772, 0.0], [-1.96, 2.772, 0.0], [-9.802, 2.772, 0.0], [-7.841, 4.158, 0.0], [-3.921, 4.158, 0.0], [0.0, 4.158, 0.0], [-3.921, 0.0, 1.96], [0.0, 0.0, 1.96], [-7.841, 0.0, 1.96], [-5.881, 1.386, 1.96], [-1.96, 1.386, 1.96], [-9.802, 1.386, 1.96], [-1.96, 2.772, 3.921], [-9.802, 2.772, 3.921], [-5.881, 2.772, 3.921], [-3.921, 4.158, 3.921], [0.0, 4.158, 3.921], [-7.841, 4.158, 3.921], [-0.0, -0.005, 5.883], [-7.839, -0.006, 5.886], [-3.922, -0.004, 5.881], [-1.962, 1.382, 5.88], [-9.8, 1.379, 5.874], [-5.881, 1.383, 5.884], [-3.922, 4.154, 7.842], [-7.837, 4.147, 7.85], [-11.761, 4.14, 7.839], [-5.877, 2.763, 7.85], [-9.798, 2.756, 7.832], [-1.964, 2.762, 7.842], [-3.921, 5.526, 9.812], [-7.826, 5.531, 9.816], [-1.958, 1.36, 9.792], [-5.876, 1.378, 9.817], [-9.802, 1.35, 9.776], [-11.77, 5.522, 9.798], [-3.892, 4.102, 11.748], [-9.807, 2.798, 11.672], [-1.956, 2.733, 11.753], [-7.846, 4.123, 11.768], [-5.867, 2.754, 11.791], [-0.008, 4.129, 11.755], [-5.859, 1.195, 13.614], [-1.95, 1.324, 13.691], [-9.818, 1.46, 13.605], [-3.885, 5.403, 13.739], [-11.72, 0.024, 13.66], [-7.926, 5.548, 13.681], [-4.001, 4.43, 15.784], [-8.154, 4.941, 15.84], [-9.922, 2.248, 15.802], [-1.62, 2.136, 15.858], [-5.776, 1.658, 15.875], [-11.576, 5.018, 15.835], [-5.52, 3.365, 17.362], [-11.529, 3.207, 17.283], [-4.186, 0.577, 17.395], [-9.967, 0.458, 17.328], [-2.735, 3.374, 17.456], [-8.563, 3.284, 17.399], [-7.051, 0.606, 17.482], [-1.184, 0.505, 17.444], [-4.147, 2.364, 18.966], [-5.61, 5.14, 18.959], [-10.031, 2.288, 18.937], [-7.071, 2.401, 18.962], [-11.46, 5.05, 18.95], [-2.683, 5.145, 18.976], [-1.198, 2.333, 18.973], [-8.546, 5.093, 18.98], [-8.554, 3.3, 20.536], [-7.08, 0.562, 20.542], [-11.47, 3.269, 20.536], [-10.011, 0.507, 20.542], [-2.675, 3.315, 20.545], [-1.18, 0.512, 20.535], [-5.616, 3.341, 20.55], [-4.154, 0.56, 20.554], [-7.09, 4.303, 22.146], [-5.62, 1.535, 22.148], [-10.005, 4.255, 22.143], [-8.546, 1.508, 22.144], [-1.183, 4.232, 22.132], [-11.472, 1.466, 22.134], [-4.152, 4.287, 22.148], [-2.664, 1.487, 22.13]]}}], "notes_on_the_results": {"notes": ["the search could add or remove atoms at the chemical potentials given, as if from a reservoir, and the interface energy includes what that gained; had the two crystals been their only source, with pure elements left over, the same cells would give 2.02 J/m², or less if those elements reacted in turn"]}, "run_times": ["structure search with the learned potential PET-MAD, 3 runs (148 to 252 atoms): 555 to 1,059 s each on 16 vCPUs (AMD EPYC, Intel Xeon).", "r²SCAN relaxation in our DFT code, 2 runs (148 to 212 atoms): 157 to 372 s each on 16 vCPUs (AMD EPYC, Intel Xeon).", "r²SCAN single point in our DFT code (212 atoms): 672 s on 60 vCPUs (AMD EPYC).", "r²SCAN relaxation in our DFT code (252 atoms): 409 s on 60 vCPUs (Intel Xeon).", "r²SCAN single point in our DFT code (252 atoms): 155 s on 60 vCPUs (AMD EPYC).", "r²SCAN single point in our DFT code (148 atoms): 307 s on 16 vCPUs (Intel Xeon)."]}